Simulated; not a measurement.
{"formula": "Sc2(SeO3)3", "space_group": "P6_3/m", "property": "point defect", "of": {"defect": "Gd on Sc's site"}, "method": {"name": "r²SCAN supercell at one k-point, searched from several starting structures in PBEsol, relaxed in VASP, given its energies by single points in our DFT code, corrected for its size, and set against HSE06's band edges, with the 4f electrons of Gd held in the core, as many as Gd³⁺ has, but only in VASP", "program": "VASP 6.6.1 for the supercells' structures, with our DFT code for their energies, our DFT code for the band edges and the permittivity, and pydefect 0.10.1 for the correction", "known_error": "This sort of defect wasn't checked systematically, but donors' levels deeper than 0.1 eV were 0.4 eV from measured ones on average, and anion vacancies' 0.6 eV; any level at which the 4f shell of Gd gains or loses an electron is missing, and so is any charge that needs one; formation energies were 0.5 eV off for Schottky and Frenkel pairs, nearly all in halides, and a like calculation of neutral oxygen vacancies was 0.8 eV off. All those tests but the oxygen vacancies' had VASP's energies for the supercells, and not our DFT code's. The cells weren't relaxed again in our DFT code, which would usually change the energies only slightly."}, "notes": ["Charges from +2 to −2 were calculated, in a supercell of 84 atoms whose images lie 11.2 Å apart. There, at one mean-value k-point, away from Γ, VASP relaxed 17 defect structures with PBEsol, and then, with r²SCAN, the best at each charge that the defect held. A relaxation stops, often at its first step in the second functional, once it is predicted to gain under 4 meV more in the first or 8 meV in the second, and that gain is counted. One that runs out of steps may have up to 50 meV left. The size correction (after Kumagai and Oba) uses a static permittivity of 7.5 to 9.1 by axis.", "O₂ is taken as no richer than at 1000 K and 1 bar, and all else is at 0 K.", "An electron that might trap itself beside it wasn't sought. Only the nearest neighbours are listed, so longer bonds may be left out. HSE06 often makes so wide a gap too narrow, by a few tenths of an eV or, in the widest, by over 2 eV, so levels may lie further from one edge or both than is given, and one just inside the true gap may be missed. The edges' error also passes into the formation energies of charged states, and of those with a shallow or localised carrier.", "The remaining notes are on the crystal's structure and ground state.", "The gap in r²SCAN is typically 20 to 30% too narrow, by our tests."], "caution": "Some of these results are doubtful; see the notes after them.", "structure": {"cell": {"a": 8.187, "c": 7.671}, "sites": [["Sc", "4f", "1/3", "2/3", 0.0449], ["Se", "6h", 0.3018, 0.0319, 0.25], ["O", "6h", 0.1275, 0.509, 0.25], ["O", "12i", 0.1678, 0.7489, 0.5783]], "relaxed_in": "r²SCAN", "starting_structure": "a measured one from the Crystallography Open Database"}, "values": {"host_band_gap_eV": 5.71, "stable_charges": [0], "transition_levels": [], "formation_energy_with_fermi_level_at_valence_band_top_eV": {"0": 0.54}, "formation_energy_with_fermi_level_in_mid_gap_eV": 0.54, "growth_for_these_energies": {"favours_the_defect": "most", "chemical_potentials_from_elements_at_0_K_eV": {"Gd": -8.21, "Sc": -7.8}, "in_equilibrium_with": ["solid Gd₂(SeO₃)₃ (structure by analogy)"]}}, "ground_state": {"method": "r²SCAN", "program": "our DFT code", "energy_above_hull_meV_per_atom": 0, "magnetic_order": "none"}, "notes_on_the_results": {"notes": ["Aligned by the mean electrostatic potential, HSE06's valence-band top lies 0.63 eV below r²SCAN's, and its conduction-band bottom 0.58 eV above r²SCAN's, whose gap is 4.50 eV with the supercell's settings. Unless it is said below, a deep level stays put while those edges move, so its depth changes by that edge's shift.", "The formation energies and levels are from single points in our DFT code with r²SCAN, at the same k-point, on the structures that VASP relaxed: the perfect cell's and the defect's at charges of +2 and 0. The elements' energies are our DFT code's too, as the chemical potentials are. The structures, the spins, the orbitals that decide which states count, the trapped hole's binding and the relaxation that follows a capture are VASP's. So are r²SCAN's own gap and band edges above, and the energy by which the perfect crystal traps a carrier, which therefore compares only roughly with the energies here. In our DFT code, Gd's seven 4f electrons are in the valence, with their spins parallel to any others.", "At a charge of 0, it has 6 O at 2.21 to 2.36 Å, where Sc had 6 O at 2.02 to 2.19 Å. At a charge of +1 the defect has the localised hole. 28% of its orbital is on one Se, with 59% in all on three O nearby. The Se's 3 bonds to O, of 1.69 to 1.73 Å, shorten by 0.05 Å. At one O, the angle between its two bonds closes from 151° to 143°.", "The following capture's numbers are only for information, and aren't settled, since the energy of one of its two charges isn't. At a charge of +1 the defect can capture an electron from the conduction-band bottom, which frees 4.87 eV. The atoms then move, by 4.8 amu^½ Å in mass-weighted distance, and give 1.27 eV to phonons, so the emission peaks at 3.60 eV. Of that relaxation, 0.29 eV is the correction for the cell's size, mostly for the ions' polarisation beyond it. The motion and its forces are only those within the cell. By the forces that set off that motion, the phonons' mean energy is 72 meV, and so the Huang–Rhys factor is 18. That makes the band 0.71 eV wide at half its height in the cold, and 0.76 eV at 300 K. The two states' parabolas cross 2.6 eV up, which is the classical barrier to capture without light. Any error in HSE06's gap passes into these energies.", "In VASP the 4f electrons of Gd are held in the core, so any band edge, level or trapping that they would bring is left out.", "A hole traps itself beside it by 0.85 eV, and in the perfect crystal by 0.82 eV, both by VASP, so the defect hardly binds it, and the energy and levels at a charge of +1 aren't counted.", "These numbers aren't settled, and are only for information. With the Fermi level at the valence-band top, the formation energy came out at 0.56 eV at a charge of +2 and −0.31 eV at +1. A localised carrier's energy is from an orbital of the distorted cell without it, and moves with its band edge from r²SCAN to HSE06. Counted from the valence-band top, the runs put the level (+1/0) at 0.85 eV."]}, "run_times": {"this_property": ["Our DFT code, r²SCAN single point, 4 runs: from 9 s (28 atoms, 3×3×3 k-mesh) to 2.8 min (84 atoms, 1 k-point, spin-polarised, charged cell) on 4 vCPUs (Intel Xeon), summing to 5.5 min.", "Our DFT code, HSE06 single point with band energies (28 atoms, 3×3×3 k-mesh, bands at 1 k-point): 2.0 min on 16 vCPUs (Intel Xeon).", "Our DFT code, r²SCAN single point with band energies (28 atoms, 4×4×4 k-mesh, bands at 4 k-points): 30 s on 4 vCPUs (Intel Xeon).", "Our DFT code, r²SCAN DFPT Γ-point phonons, permittivity and Born charges with their ground state (28 atoms, 3×3×3 k-mesh, further k-points of its own for the field's response): 78 s on 16 vCPUs (AMD EPYC).", "pydefect, finite-size charge corrections, 19 runs: 2 to 3 s each on 4 vCPUs (AMD EPYC), summing to 42 s.", "Its runs, timed or not, include those on the perfect crystal, and any on an element, but not those behind its hull of competing phases."]}}